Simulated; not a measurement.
{"formula": "AlGeSe", "space_group": "R-3m", "property": "lattice thermal conductivity", "of": {"temperature_K": 300}, "method": {"name": "the phonons' Boltzmann equation with three-phonon, four-phonon and isotope scattering, and wave-like tunnelling between branches, on forces from r²SCAN+rVV10", "program": "The DFT code, phono3py 4.13 and FourPhonon 1.3, with our own scripts for the force constants", "known_error": "In our test of r²SCAN+rVV10 near 300 K on 14 crystals of layers or chains, and none of molecules, it was typically a factor of 1.4 from the measured value, and mostly too high."}, "notes": ["The conductivity is a mean over directions, for the perfect lattice as it is at 0 K, whether or not that survives to this temperature.", "The force constants were fitted to the forces in 124 randomly displaced supercells, with Born charges found by perturbation theory with r²SCAN.", "Across weak bonds the value is the least sure: in three layered crystals, other random supercells moved it by 11 to 24%, and the ratio of the best direction to the worst by up to 37%.", "The strongest bonds set the cubic forces' share, which says little of a loosely held atom.", "The carriers' medians are weighted by the heat that each mode carries, and that of the free path needn't be the product of the other two. These medians follow whichever modes still carry the heat, so more scattering can raise them.", "The carriers' speed along a direction is only its part that way, and the figures that name no direction are of the mean.", "Branches are counted from the lowest at each wavevector.", "The phonons' mesh has 2,025 wavevectors, and a listed mode's share of the heat is that of all its equivalent wavevectors together. The modes nearest Γ also stand for the longer waves that the mesh misses, so their shares, and those of the lowest frequencies, depend on the mesh.", "The grains' walls are taken to scatter every phonon. The values by axis within one grain include tunnelling.", "The crystal is taken as perfectly ordered, and any mixing of its elements on one kind of site, as in a solid solution, would usually lower the conductivity, and greatly if their masses differ widely.", "Wavevectors q are in the reciprocal axes of the conventional cell."], "caution": "Some of these results are doubtful; see the notes after them.", "values": {"conductivity_W_per_m_K": 22, "conductivity_by_axis_W_per_m_K": {"a": 32, "b": 32, "c": 2.5}, "isotopically_pure_conductivity_W_per_m_K": 25, "conductivity_in_100_nm_grains_W_per_m_K": 9.4, "conductivity_by_axis_within_one_100_nm_grain_W_per_m_K": {"a": 14, "b": 14, "c": 0.88}, "frequency_below_which_heat_is_carried_in_100_nm_grains_cm-1": {"50%": 80, "90%": 140}, "percent_of_heat_by_the_lowest_three_branches_in_100_nm_grains": 48, "lattice_thermal_diffusivity_mm2_per_s": 14, "isochoric_heat_capacity_MJ_per_m3_K": 1.55, "heat_carriers": {"median_free_path_nm": 120, "median_speed_km_per_s": 2.4, "median_lifetime_ps": 43, "percent_of_heat_capacity_that_carries_half_the_heat": 2.1}, "heat_carriers_along_the_best_direction": {"median_speed_km_per_s": 2.0, "median_lifetime_ps": 42, "percent_of_heat_capacity_that_carries_half_the_heat": 1.5}, "heat_carriers_along_the_worst_direction": {"median_speed_km_per_s": 1.4, "median_lifetime_ps": 130, "percent_of_heat_capacity_that_carries_half_the_heat": 0.09}, "frequency_below_which_heat_is_carried_cm-1": {"50%": 55, "90%": 119}, "percent_of_heat_by_frequency_cm-1": {"0 to 40": 41, "40 to 60": 10, "60 to 80": 18, "80 to 100": 15, "100 to 120": 7, "120 to 140": 5, "over 140": 5}, "percent_of_heat_by_branch": {"1": 17, "2": 29, "3": 21, "4": 7, "5": 5, "6": 8, "7 to 18": 13}, "modes_that_carry_the_most_heat": [{"branch": 3, "at": "q = (1/15, 0, 0)", "equivalent_wavevectors": 6, "frequency_cm-1": 34, "speed_km_per_s": 4.9, "lifetime_ps": 200, "percent_of_heat": 4.3}, {"branch": 2, "at": "q = (1/15, 0, 0)", "equivalent_wavevectors": 6, "frequency_cm-1": 20, "speed_km_per_s": 2.9, "lifetime_ps": 550, "percent_of_heat": 4.3}, {"branch": 3, "at": "q = (1/15, 0, 1/3)", "equivalent_wavevectors": 6, "frequency_cm-1": 34, "speed_km_per_s": 4.8, "lifetime_ps": 180, "percent_of_heat": 3.1}, {"branch": 2, "at": "q = (0, 1/15, 1/3)", "equivalent_wavevectors": 6, "frequency_cm-1": 21, "speed_km_per_s": 2.8, "lifetime_ps": 500, "percent_of_heat": 3.0}, {"branch": 3, "at": "q = (0, 1/15, 1/3)", "equivalent_wavevectors": 6, "frequency_cm-1": 35, "speed_km_per_s": 4.8, "lifetime_ps": 130, "percent_of_heat": 2.2}, {"branch": 2, "at": "q = (1/15, 0, 1/3)", "equivalent_wavevectors": 6, "frequency_cm-1": 21, "speed_km_per_s": 2.9, "lifetime_ps": 300, "percent_of_heat": 1.8}, {"branch": 2, "at": "q = (1/15, 1/15, 1/3)", "equivalent_wavevectors": 12, "frequency_cm-1": 37, "speed_km_per_s": 3.2, "lifetime_ps": 100, "percent_of_heat": 1.1}, {"branch": 3, "at": "q = (1/15, 0, 2/3)", "equivalent_wavevectors": 6, "frequency_cm-1": 35, "speed_km_per_s": 4.5, "lifetime_ps": 100, "percent_of_heat": 1.1}], "heat_capacity_weighted_anharmonic_linewidth_percent_of_frequency": 0.57, "cubic_forces_at_classical_thermal_displacements_percent_of_harmonic": 16, "four_phonon_percent_of_heat_carrying_phonons_scattering": 8, "tunnelling_percent_of_conductivity": 0}, "structure": {"cell": {"a": 3.859, "c": 33.795}, "sites": [["Al", "6c", 0, 0, 0.2522], ["Ge", "6c", 0, 0, 0.18], ["Se", "6c", 0, 0, 0.3827]], "relaxed_in": "r²SCAN+rVV10", "starting_structure": "a calculated one, made by putting other elements into a structure from the Materials Project or the Crystallography Open Database and relaxing it with the learned potential PET-OMat"}, "ground_state": {"method": "r²SCAN+rVV10", "program": "dft", "energy_above_hull_meV_per_atom": 12, "magnetic_order": "none"}, "notes_on_the_results": {"notes": ["The conductivity would be 10% higher without four-phonon scattering, and 9% lower in the relaxation-time approximation.", "Our own correction for the longest sound waves, which phono3py's mesh samples poorly, gives 10% of the conductivity.", "By the fitted force constants, the lowest optical mode at Γ is 56 cm⁻¹, moving the atoms mostly perpendicular to c, with 77% of its kinetic energy on Se and 23% on Al; and the lowest mode of the waves that double the cell, at q = (0, 0, 3/2), is 17 cm⁻¹, moving the atoms mostly perpendicular to c, with 46% of its kinetic energy on Ge, 40% on Se and 14% on Al. Under 40 cm⁻¹ the fit can be off by tens of cm⁻¹, and can hide a weak instability. A mode can be low because its atoms are heavy, so these shares needn't show which atom is held most loosely.", "A separate calculation of its harmonic spectrum, by frozen waves, found no imaginary mode at its own wavevectors.", "The remaining notes are on the crystal's structure and ground state.", "At its size, the gap in r²SCAN+rVV10 is typically 20 to 40% too narrow, by our tests, and can be under half the real one."]}, "run_times": {"this_property": ["Drawing of randomly displaced supercells: 1 s on 4 vCPUs (AMD EPYC).", "r²SCAN+rVV10 single point, 98 runs: from 8 s (24 atoms, 20 k-points) to 17 s (30 atoms, 24 k-points) on 16 vCPUs, summing to 17 min.", "r²SCAN+rVV10 single point, 30 runs (18 atoms): from 13 s (18 k-points) to 20 s (20 k-points) on 4 vCPUs (AMD EPYC), summing to 8.4 min.", "r²SCAN DFPT permittivity and Born charges with their ground state (6 atoms, 169 k-points, 968-point k-mesh for the density and further k-points of its own for the field's response): 49 s on 16 vCPUs (AMD EPYC).", "phono3py and FourPhonon, phonon Boltzmann transport with three-phonon scattering and randomly sampled four-phonon processes, after a fit of force constants to given forces (6 atoms, 2,025 three-phonon q-points): 3.9 min on 16 vCPUs (AMD EPYC).", "Together these used 6.3 vCPU-hours."]}}